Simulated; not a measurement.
{"formula": "HfRh2Pt", "space_group": "P4/mmm", "property": "plasma frequency and Fermi velocity", "method": {"name": "r²SCAN", "program": "The DFT code and BoltzTraP2 26.3.1", "known_error": "In our tests on 28 metals, its plasma frequencies missed the measured ones by 13% in the median and were mostly too high, most of all in the magnets Fe and FeSn, at 1.7 and 2.6 times the measured."}, "notes": ["BoltzTraP2 interpolated the bands from 308 irreducible k-points. The sums over the Fermi surface are at 300 K, without spin–orbit coupling. The plasma frequency is Drude's, unscreened. All electrons are taken to have one mean free path λ, which isn't calculated. Correlations that make electrons heavier are left out."], "values": {"plasma_frequency_eV": 5.61, "rms_fermi_velocity_1e5_m_per_s": 5.77, "resistivity_times_mean_free_path_1e-16_ohm_m2": 9.41, "lowest_plasma_frequency_eV": 5.57, "highest_plasma_frequency_eV": 5.64, "resistivity_times_mean_free_path_along_best_axis_1e-16_ohm_m2": 9.17, "resistivity_times_mean_free_path_along_worst_axis_1e-16_ohm_m2": 9.92}, "structure": {"cell": {"a": 3.971, "c": 3.881}, "sites": [["Hf", "1a", 0, 0, 0], ["Rh", "2e", 0, 0.5, 0.5], ["Pt", "1c", 0.5, 0.5, 0]], "relaxed_in": "r²SCAN", "starting_structure": "a calculated one from the Alexandria database"}, "ground_state": {"method": "r²SCAN", "program": "dft", "energy_above_hull_meV_per_atom": 0, "magnetic_order": "none"}, "notes_on_the_results": {"notes": ["The plasma frequency is 5.64 eV in the ab plane and 5.57 along c, with a root mean square of 5.61. On their own k-mesh, these sums have 0.55 states per eV and atom at the Fermi level.", "The resistivity times λ is 9.17 × 10⁻¹⁶ Ω m² in the ab plane and 9.92 along c, with a harmonic mean of 9.41."]}, "run_times": {"this_property": ["r²SCAN single point with band energies, 3 runs (4 atoms, 686 k-points): from 10 s (bands at 128 k-points) to 16 s (bands at 320 k-points) on 4 vCPUs (AMD EPYC), summing to 40 s.", "BoltzTraP2, band interpolation and Boltzmann transport, 2 runs (4 atoms, 5 bands): 11 s (128 irreducible k-points) and 16 s (308 irreducible k-points) on 4 vCPUs (AMD EPYC).", "Together these used 4.5 vCPU-minutes."]}}